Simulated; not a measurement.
{"formula": "BaCa2OsO6(O2)", "space_group": "P-1", "property": "refractive index and optical absorption", "method": {"name": "r²SCAN by independent particles, moved to HSE06's gap, without excitons, local fields, phonons or spin–orbit coupling", "program": "dft"}, "notes": ["Local fields, which are strong in an O–O pair, would lower the index most along its bond, and can halve the birefringence.", "The onsets share the error of HSE06's gap. In our tests on 13 compounds of Ru, Rh or Os without moments, to which it gave under 2.3 eV, HSE06's gap was always wider than the measured one, by 0.35 eV on average.", "Coordinates of k are in the reciprocal axes of the conventional cell."], "caution": "Some of these results are doubtful; see the notes after them.", "values": {"refractive_index_at_long_wavelengths": 2.6, "electronic_permittivity": 6.75, "refractive_index_at_589_nm": 3.13, "refractive_index_at_589_nm_by_polarisation": {"nearly perpendicular to the ab plane": 2.9, "at 11° from b": 3.04, "at 12° from a": 3.5}, "birefringence_at_long_wavelengths": 0.127, "birefringence_at_589_nm": 0.604, "abbe_number": null, "onset_of_direct_absorption_at_1_per_μm_eV": 1.28, "onset_above_band_gap_eV": 0.35, "onset_of_direct_absorption_at_10_per_μm_eV": 2.12, "direct_absorption_at_589_nm_per_μm": 9.6, "efficiency_of_an_ideal_solar_cell_0.5_μm_thick_by_direct_absorption_percent": 22.7}, "structure": {"cell": {"a": 4.399, "b": 5.203, "c": 7.195, "alpha": 89.67, "beta": 72.29, "gamma": 88.53}, "sites": [["Ba", "1a", 0, 0, 0], ["Ca", "2i", 0.2996, 0.4939, 0.3088], ["Os", "1f", 0.5, 0, 0.5], ["O", "2i", 0.1841, 0.2366, 0.6147], ["O", "2i", 0.2285, 0.7327, 0.606], ["O", "2i", 0.3354, 0.5019, 0.9893], ["O", "2i", 0.3817, 0.0016, 0.2729]], "relaxed_in": "r²SCAN", "starting_structure": "a calculated one from the Alexandria database"}, "ground_state": {"method": "r²SCAN", "program": "dft", "energy_above_hull_meV_per_atom": 29, "magnetic_order": "none"}, "notes_on_the_results": {"notes": ["The shift to HSE06's gap, of 0.77 eV, is probably set by d or f levels. It would then be false for the other transitions, and this spectrum far from the real one.", "Every transition is moved up by 0.77 eV, which makes the least direct gap 1.01 eV, as in HSE06. The band gap in HSE06 is 0.93 eV, and without phonons nothing is absorbed between the two.", "The transition across r²SCAN's least direct gap, at the zone-boundary point k = (0.5, 0, 0.5), is forbidden or nearly so: its Kane energy 2|p|²/m is under 0.01 eV. No transition at that point up to 3.0 eV higher has a mean Kane energy of 1 eV.", "Some polarisation reaches 1 per μm at 1.19 eV, and at 1.42 eV all of them do, a spread of 0.23 eV. The first polarisation lies at 32° from c and the last perpendicular to the bc plane, 73° apart.", "Up to 8 eV, the mean ε₂, smoothed by 0.1 eV, has peaks of 1.5 at 1.6 eV and 9.1 at 2.7 eV.", "Light of 589 nm lies above the direct gap, so the index there is the real part of a complex one, which we haven't tested and which can change fast with the wavelength. The mean index rises by 0.7247 from 656 to 486 nm, for an Abbe number of 2.9, which doesn't count, since the crystal absorbs at or near those wavelengths.", "Sunlight (AM1.5G) offers 51.8 mA/cm² above the band gap of 0.93 eV, of which a film 500 nm thick on a mirror, with no reflection at its front, absorbs 38.9 by direct transitions. With only the radiative loss of a perfect absorber with that gap, a film's efficiency would be 22.7%. That is as uncertain as the absorption near the edge.", "The shift exceeds the gap that it corrects, so the strength of the absorption near the edge is uncertain. If p, d or f levels of Os form a band edge, spin–orbit coupling mixes them, which can brighten a weak or forbidden transition, though not one that parity forbids, and can shrink the spread between polarisations.", "Spin–orbit coupling, which is left out, narrows the least direct gap by 0.08 eV, and may move the onsets by as much.", "The remaining notes are on the crystal's structure and ground state.", "In r²SCAN, a gap as narrow as this crystal's is often half the real one, or less."], "on_the_method": {"known_error": "In our test on pyrite, in which so large a shift was set by d levels, this method put the edge of absorption over 1 eV too high."}}, "run_times": {"this_property": ["HSE06 single point with band energies (12 atoms, 108 k-points, bands at 5 k-points): 35 s on 16 vCPUs (Intel Xeon).", "HSE06 single point (12 atoms, 108 k-points): 63 s on 16 vCPUs (AMD EPYC).", "r²SCAN single point with independent-particle optics (12 atoms, 224 k-points, 112-point k-mesh for the optics, 102 bands, k·p interpolation between the k-points): 30 s on 16 vCPUs (Intel Xeon).", "r²SCAN single point with independent-particle optics (12 atoms, 224 k-points, 1 k-point for the optics, 35 empty bands): 25 s on 16 vCPUs (Intel Xeon).", "Together these used 41 vCPU-minutes."]}}